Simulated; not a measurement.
{"formula": "BaAu2SbSe4", "space_group": "I222", "property": "band gap", "method": {"name": "HSE06, without phonons or spin–orbit coupling", "program": "dft", "known_error": "In our tests HSE06 left no gap in two magnets that are measured to have one of about 1 eV or more."}, "notes": ["The calculation keeps the crystal's symmetry, so it could miss a gap that needs orbitals or charges to order, or atoms to pair."], "caution": "The crystal's structure or ground state is in some doubt; see the notes after the results.", "structure": {"cell": {"a": 6.837, "b": 8.07, "c": 8.426}, "sites": [["Ba", "2a", 0, 0, 0], ["Au", "4j", 0, 0.5, 0.1752], ["Sb", "2c", 0, 0, 0.5], ["Se", "8k", 0.2205, 0.189, 0.3133]], "relaxed_in": "r²SCAN+rVV10", "starting_structure": "a calculated one from the Alexandria database"}, "values": {"band_gap_eV": 0.0, "sizes_of_the_largest_moments_within_atomic_spheres_μB": {"Se": 0.12}}, "ground_state": {"method": "r²SCAN+rVV10", "program": "dft", "energy_above_hull_meV_per_atom": 120, "band_gap_eV": 0.0, "band_gap_with_spin_orbit_eV": 0.0, "magnetic_order": "ferromagnetic", "kind_of_order_is_decided_in_this_method": false}, "notes_on_the_results": {"notes": ["It isn't counted as a half-metal in HSE06: the majority spin has a gap of 1.08 eV, but the Fermi level lies at or beyond its lower edge.", "The remaining notes are on the crystal's structure and ground state.", "The magnetic order is undecided, since no order with opposed spins was tried. DFT often gives a metal weak moments that the real one lacks, so this one's may not be real.", "Spin–orbit coupling takes the ground state's density of states at the Fermi level from 0.32 to 0.66 per eV per atom. So large a change may come from a sharp peak, and is then unreliable."]}, "run_times": {"this_property": ["HSE06 single point with band energies (8 atoms, 4×4×4 k-mesh, bands at 4 k-points, spin-polarised): 71 s on 16 vCPUs (AMD EPYC)."]}}